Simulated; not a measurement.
{"material": "amorphous Al₃₂B₃₁Si₂₅Zr₁₂ oxide", "nominal_atomic_percent": {"Al": 11.92, "B": 11.55, "O": 62.76, "Si": 9.31, "Zr": 4.47}, "how_its_cells_were_made": "The learned potential PET-MAD-S 1.6 cooled 6 melts of about 102 atoms (starting temperature 4000 to 4400 K) at 110 to 120 K/ps, with its pressure corrected to DFT's, to 45% of their starting temperature, and then to 300 K in a few ps. VASP, in r²SCAN+rVV10 without spin, then relaxed each glass's atoms and volume at 0 K. Springs kept the hot anions from pairing. So fast a quench leaves more disorder than a real glass has, and the composition may really crystallise or unmix.", "cell": "Number 2 of 6. One cell's values scatter about the glass's.", "atoms_in_the_cell": {"Al": 12, "B": 12, "O": 64, "Si": 10, "Zr": 4}, "structure": {"method": "A learned potential's quench, last relaxed in r²SCAN+rVV10 by our DFT code.", "cubic_cell_side_angstrom": 11.032, "positions_angstrom": {"Al": [[8.54, 3.46, 0.44], [6.37, 1.32, 9.8], [10.72, 1.46, 7.22], [0.64, 8.71, 2.88], [8.19, 2.26, 3.23], [6.23, 1.56, 1.69], [10.43, 5.01, 9.41], [6.38, 8.41, 9.08], [10.82, 0.24, 4.36], [1.09, 7.05, 0.08], [0.14, 4.32, 1.27], [6.02, 4.65, 6.82]], "B": [[4.73, 7.41, 7.14], [2.05, 8.96, 9.51], [9.19, 2.22, 9.45], [3.83, 5.57, 8.57], [9.77, 8.25, 0.79], [9.19, 9.04, 9.36], [1.3, 4.02, 3.81], [4.75, 3.08, 8.38], [2.31, 2.06, 8.28], [7.86, 5.9, 8.65], [1.74, 5.15, 7.86], [6.31, 1.47, 7.25]], "O": [[6.72, 1.15, 3.37], [1.57, 9.99, 2.18], [6.78, 6.61, 9.46], [2.16, 9.77, 10.62], [8.36, 3.57, 4.36], [6.16, 9.98, 4.82], [5.97, 2.8, 7.58], [2.44, 6.74, 1.09], [6.2, 0.57, 8.25], [7.34, 4.56, 10.92], [1.47, 1.76, 7.23], [9.85, 1.36, 8.7], [10.62, 9.56, 4.02], [9.53, 4.16, 1.66], [2.34, 5.33, 6.65], [0.0, 7.94, 1.31], [8.73, 8.02, 1.62], [0.02, 3.82, 4.17], [4.46, 1.08, 4.54], [5.31, 9.08, 10.26], [4.07, 10.01, 1.41], [9.67, 1.54, 3.94], [10.0, 9.21, 8.27], [9.82, 8.72, 10.56], [3.69, 5.94, 3.34], [1.27, 1.08, 4.2], [8.52, 8.21, 5.91], [6.55, 9.38, 1.65], [0.22, 5.5, 10.93], [5.37, 6.38, 6.2], [2.41, 3.62, 4.47], [0.44, 4.87, 8.06], [1.11, 8.44, 6.35], [7.95, 2.0, 10.03], [2.76, 10.54, 6.04], [2.61, 0.99, 0.82], [3.72, 8.05, 6.31], [10.02, 2.78, 6.37], [4.89, 5.17, 10.85], [6.72, 1.22, 5.98], [5.84, 8.34, 7.42], [7.86, 2.2, 1.53], [2.6, 5.18, 8.98], [6.45, 6.86, 1.04], [7.47, 5.21, 7.58], [3.59, 2.4, 7.85], [4.75, 4.54, 8.2], [4.22, 6.84, 8.36], [5.15, 4.0, 5.44], [1.46, 7.33, 3.51], [2.98, 3.53, 0.23], [1.42, 7.77, 9.59], [0.62, 2.73, 0.78], [6.92, 7.52, 3.53], [5.08, 2.68, 9.81], [7.87, 9.2, 9.3], [5.23, 2.91, 1.4], [10.51, 0.07, 6.14], [5.96, 0.45, 0.29], [9.67, 3.45, 9.93], [1.38, 4.83, 2.6], [1.85, 1.97, 9.53], [2.59, 9.44, 8.34], [9.09, 6.09, 9.11]], "Si": [[7.17, 7.92, 2.01], [9.81, 3.05, 4.84], [2.32, 6.32, 2.61], [2.54, 9.09, 6.75], [2.54, 10.41, 1.01], [4.56, 3.61, 0.14], [6.39, 5.8, 10.89], [5.44, 9.87, 0.59], [5.95, 0.53, 4.72], [1.97, 2.27, 0.1]], "Zr": [[3.7, 5.23, 5.18], [6.68, 8.17, 5.4], [2.7, 1.36, 5.4], [10.29, 9.07, 6.35]]}}, "density": {"method": "The volume that VASP's r²SCAN+rVV10 gave after the learned potential's quench.", "known_error": "It was 4% from the measured density (root mean square) in 45 oxide glasses and dense films.", "g_per_cm3": 2.63}, "thermal_conductivity": {"method": "Calculated by the harmonic theory of Allen and Feldman, in r²SCAN+rVV10 without spin, by our plane-wave PAW DFT code. That relaxed the cell's atoms again at its volume, to 0.003 eV/Å, and found its force constants by perturbation theory, at 500 eV and Γ. They were interpolated to 4×4×4 wavevectors, with the long-ranged forces of the Born charges. A mode's diffusivity sums its couplings to the others by the heat flux, and we gave that sum's delta function a Gaussian's standard deviation of 1.5 meV, which is four spacings of the lower half of the modes. The modes have Bose–Einstein statistics, and the structure is frozen at every temperature. Anharmonicity, the long free paths of sound waves, any electrons' heat and a film's interfaces are left out.", "known_error": "It usually reads low, and it failed its check on films. For about 55 bulk oxide glasses at room temperature, it gave a median 0.8 of the measured value, and 0.65 to 1.1 for eight in ten. About a quarter of those were measured as diffusivities, which we multiplied by our own heat capacities. For 19 oxide and nitride films the median was 0.8 too, but that range was 0.5 to 1.6, and it predicted the changes between one laboratory's films no better than assuming none. In–Zn and In–Ga–Zn oxides read 0.45 to 0.75, and no oxide of Hf or Zr could be checked. Other temperatures are nearly unchecked, and the cold values can be much lower still, as Si₃N₄'s was at 100 K.", "at_300_k_w_per_m_k": 0.732, "along_x_y_and_z_at_300_k_w_per_m_k": [0.771, 0.675, 0.75], "by_temperature_w_per_m_k": {"100 K": 0.375, "150 K": 0.513, "200 K": 0.609, "250 K": 0.679, "300 K": 0.732, "400 K": 0.805, "500 K": 0.851, "600 K": 0.881}}, "dielectric_response": {"method": "Perturbation theory in r²SCAN+rVV10 by our DFT code, on a shifted 2×2×2 mesh, with the ions' part from the harmonic modes at Γ. One soft mode can dominate that part in a cell.", "known_error": "These weren't themselves checked against measurements. In 356 oxide cells both constants were a median 2% above those of a method in VASP, whose static constant erred by about 25% against measured oxides. That one was 1.6 to 1.8 times too high for five of nine films with much La or Zr, and only 0.4 to 0.6 of the four highest measured constants, those of Nb₂O₅, SrTa₂O₆, LaLuO₃ and a bismuth borate.", "electronic_dielectric_constant": 2.5, "static_dielectric_constant": 6.31, "mean_born_charges_e": {"Al": 2.73, "B": 2.26, "O": -1.72, "Si": 3.32, "Zr": 4.31}}, "run_times": ["r²SCAN+rVV10 relaxation, perturbation theory with a field and Allen–Feldman sums in our DFT code (102 atoms): 331 s on 16 vCPUs (AMD EPYC)."]}